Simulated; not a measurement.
{"subject": "A step of wet etching: the Ge–Si bond of Ge(SiH₃)(OH)₂–SiH₃, attacked in water by water, with no further water molecules", "context": "The cluster is a free molecule that stands for one site of SiGe, with no lattice to hold it. The etchant is met in rinses and every aqueous bath. Clusters and etchants are crossed systematically, so this needn't be a workable etch, and one step's rate isn't a film's etch rate.", "cluster_smiles": "[OH][Ge:1]([OH])([SiH3])[SiH3:2]", "etchant_smiles": "[OH2:3]", "numbered_atoms": "1 is the centre, 2 leaves it, and 3 or an atom like it attacks. Protons on N, O, S and halogens are free to move, so the names are of the starting forms.", "total_charge": 0, "method": {"search": "A learned potential (OrbMol-v2), with a correction for the solvent that we fitted to DFT, searched at random for the complexes, intermediates and saddles, with protons passing directly or by way of the other molecules. It kept only paths on which the named etchant breaks the named bond, though a water may bind the centre too, and which leave the cluster's other bonds whole. So an attack by another of the molecules, on another bond or on a capping group may be faster. Most of that search ran on a quicker network that we taught to copy the potential, which then refined the lowest. All structures are closed shells, so no path by way of radicals, or of the solid's own electrons and holes, was searched.", "structures_and_vibrations": "B3LYP-D4 in PySCF, in a C-PCM continuum of water with SMD's radii (but at least 2 Å for metals), then converged the lowest candidates, followed each saddle downhill to both its ends by relaxations in short steps, and gave the vibrations, by differences of its forces. Its basis is def2-SVP on H to F, and def2-TZVP on heavier atoms without the main groups' f functions, with diffuse functions on N, chalcogens and halogens. Every structure, vibration and energy here is from DFT or beyond. ", "energies": "Final energies are single points by PySCF, in the def2-TZVPD basis with density fitting, in SMD's continuum of water at 25 °C, with SMD18's radii for Br and I and at least 2 Å for each metal. Elements past Kr have def2's scalar-relativistic core potentials, and there is no other relativity, no spin–orbit coupling and no counterpoise correction. The second continuum is C-PCM, with 1.2 times the van der Waals radii (1.32 Å for H, and at least 2.4 Å for metals) and no surface tensions. The values in a vacuum are on the same structures. There most ions with two or more negative charges don't bind their last electrons, which only the basis holds in. CCSD(T) is a composite estimate of its basis limit in a vacuum, with ωB97M-V's solvation energy added: Hartree–Fock in quadruple zeta, MP2's correlation extrapolated from triple and quadruple zeta (both by PySCF), and Psi4's DLPNO-CCSD(T) less its local MP2 in triple zeta, with its normal cut-offs, but for a tight one on pairs and looser ones on triples. The bases are jun-cc-pV(n+d)Z for H, B to F and Al to Cl, cc-pwCVnZ for the d block, and aug-cc-pwCVnZ less its highest diffuse shell for the heavier p block, with core potentials from Cu on. The d block's outer cores and the heavier p block's d shells are correlated, and other cores are frozen. On 14 small reactions of ours, the local approximation was 0.014 eV (0.6% of their mean size) from canonical CCSD(T) on average, and at most 0.04 eV (3%), and bound every complex a little too weakly.", "charges_and_bond_orders": "Charges, Wiberg's bond orders (both in intrinsic atomic orbitals) and frontier levels are ωB97M-V's in SMD. Atoms are numbered by their lines in that point's own structure, and angles are in degrees.", "free_energies": "A free energy adds to each method's energy the zero-point and thermal terms of a rigid rotor and harmonic oscillator, with Grimme's free-rotor entropy for soft modes, at 1 mol/L. Each state is the lowest arrangement that was found for it, with no symmetry number or entropy of conformers, so values are for one bond. Changes of conformer and of hydrogen bonds, the moves of protons away from an intermediate's centre or within the reactants' and products' complexes, and a metal's uptake of water are all taken to be fast.", "barriers_and_rates": "The barrier is the largest rise in free energy along the path, from the separate reactants, their complex, or any intermediate that is reached before that rise's top. B3LYP-D4, with estimated thermal terms, judges which minima off the path are so reached. But where such a minimum seemed deep enough to raise the barrier, and its way in lay within about 30 kJ/mol of that top, ωB97M-V at 25 °C settles it for all methods. Every method's barrier is along the path that is lowest by ωB97M-V, which needn't be its own lowest. Rates are Eyring's, with no tunnelling or recrossing. The continuum is that of pure water at 25 °C at every temperature, which is a rough stand-in for a hot or concentrated bath, and its own entropy is counted in the energy. Bringing molecules together costs a gas's entropy here, so a barrier from the separate reactants probably grows too fast with temperature, by roughly 15 kJ/mol in 100 K, and these rates give no reliable activation energy."}, "known_errors": "These calculations missed their check against measurements, in every method. On 31 measured rates of molecules in water, ωB97M-V's barriers are 13 kJ/mol (17%) off on average, which is over a hundredfold in rate. It orders 49 of 53 clearly different pairs of molecules' rates rightly, but its differences are about as far off as the measured ones are large. Against 19 etch rates of Si, Ge and their compounds, each taken as one site's barrier, it's 27 kJ/mol (30%) off, and orders only 16 of 21 clear pairs rightly, so it doesn't predict selectivities. Its 22 activation energies are 30 kJ/mol (51%) too low on average. No molecule tested an oxidation, fluoride's attack on Si, or any bond of Si or Ge but Si–O, and nothing tested HfO₂, ZrO₂, a low-k film or any III–V compound but AlN. For bonds of Ge, ωB97M-V rightly makes SiGe slower than Si in TMAH, but with a barrier 40 kJ/mol (46%) too high. That of Ge in H₂O₂ is 57 (83%) too high, which wrongly makes it slower than Si there, though it really etches far faster. In our own tests, three new searches in place of the one, with an earlier and less thorough way of following them up, moved 102 barriers by 4 kJ/mol (6%) on average, 13 of them by over 10, and by at most 26. Converging and vibrating the structures again in a triple-zeta basis on every atom moved 21 smaller cases' barriers by 1.2 kJ/mol (1.4%) on average, and by at most 4. The forces leave out the grid's response. Adding it, on a finer grid, moved 34 structures' free energies by 0.3 kJ/mol on average (0.4% of a typical barrier), and by at most 3.", "separate_reactants": {"about": "The zero of every level is the cluster alone at 1 mol/L, and the etchant together with its waters at 55.3 mol/L, each in the continuum.", "cluster": {"centre": "Ge2", "centre's_charge": 0.85, "centre's_neighbours": [{"atoms": "Ge2–Si5", "group": "SiH₃, which leaves", "length_ang": 2.409, "bond_order": 0.93, "charge": 0.41}, {"atoms": "Ge2–O1", "group": "OH", "length_ang": 1.83, "bond_order": 0.74, "charge": -0.89, "hydrogen_bonds_accepted": 0, "angle_from_the_leaving_atom": 109}, {"atoms": "Ge2–O3", "group": "OH", "length_ang": 1.83, "bond_order": 0.74, "charge": -0.89, "hydrogen_bonds_accepted": 0, "angle_from_the_leaving_atom": 110}, {"atoms": "Ge2–Si4", "group": "SiH₃", "length_ang": 2.398, "bond_order": 0.96, "charge": 0.44, "angle_from_the_leaving_atom": 123}], "highest_filled_eV": -9.511, "lowest_empty_eV": 0.824}, "etchant_with_its_waters": {"molecules": "H₂O", "highest_filled_eV": -11.678}}, "mechanism": "direct: no adduct of the new group was found to lie on the path", "lowest_path_found": [{"point": "the reactants' complex", "molecules": "GeSi₂H₈O₂ + H₂O", "free_energy_at_25_C_kJ_per_mol": {"ωB97M-V": 11.3, "PBE0-D3(BJ)": 9.4, "r²SCAN-D4": 9.5, "LC-ωPBE-D3(BJ)": 12.1, "CCSD(T)": 12.0, "ωB97M-V in C-PCM": 9.6}, "energy_without_thermal_terms_by_ωB97M-V_kJ_per_mol": -15.8, "centre": "Ge2", "centre's_charge": 0.85, "centre's_neighbours": [{"atoms": "Ge2–Si5", "group": "SiH₃, which leaves", "length_ang": 2.403, "bond_order": 0.94, "charge": 0.43}, {"atoms": "Ge2–O1", "group": "OH", "length_ang": 1.827, "bond_order": 0.75, "charge": -0.88, "hydrogen_bonds_accepted": 0, "angle_from_the_leaving_atom": 103}, {"atoms": "Ge2–O3", "group": "OH", "length_ang": 1.836, "bond_order": 0.72, "charge": -0.84, "hydrogen_bonds_accepted": 1, "angle_from_the_leaving_atom": 110}, {"atoms": "Ge2–Si4", "group": "SiH₃", "length_ang": 2.406, "bond_order": 0.94, "charge": 0.42, "angle_from_the_leaving_atom": 123}]}, {"point": "saddle 1", "what": "Between the two ends of its descents, Ge2–O6 forms, Ge2–Si5 breaks and H15 moves from O6 to Si5.", "unstable_mode_per_cm": "174i", "that_mode_mostly_changes": ["Si5–H15", "Ge2–Si5"], "free_energy_at_25_C_kJ_per_mol": {"ωB97M-V": 180.3, "PBE0-D3(BJ)": 176.7, "r²SCAN-D4": 173.6, "LC-ωPBE-D3(BJ)": 195.0, "CCSD(T)": 195.2, "ωB97M-V in C-PCM": 183.7}, "energy_without_thermal_terms_by_ωB97M-V_kJ_per_mol": 150.9, "centre": "Ge2", "centre's_charge": 1.24, "centre's_neighbours": [{"atoms": "Ge2–Si5", "group": "SiH₃, which leaves", "length_ang": 3.269, "bond_order": 0.24, "charge": -0.2}, {"atoms": "Ge2–O1", "group": "OH", "length_ang": 1.803, "bond_order": 0.76, "charge": -0.87, "hydrogen_bonds_accepted": 0, "angle_from_the_leaving_atom": 163}, {"atoms": "Ge2–O3", "group": "OH", "length_ang": 1.787, "bond_order": 0.8, "charge": -0.84, "hydrogen_bonds_accepted": 0, "angle_from_the_leaving_atom": 82}, {"atoms": "Ge2–Si4", "group": "SiH₃", "length_ang": 2.392, "bond_order": 0.91, "charge": 0.47, "angle_from_the_leaving_atom": 79}, {"atoms": "Ge2–O6", "group": "OH₂", "length_ang": 1.991, "bond_order": 0.45, "charge": -0.66, "hydrogen_bonds_accepted": 0, "angle_from_the_leaving_atom": 71}], "other_changing_bonds": [{"atoms": "Si5–H15", "length_ang": 2.363, "bond_order": 0.13}]}, {"point": "the products' complex", "molecules": "GeSiH₆O₃ + SiH₄", "free_energy_at_25_C_kJ_per_mol": {"ωB97M-V": -17.1, "PBE0-D3(BJ)": -2.4, "r²SCAN-D4": -13.7, "LC-ωPBE-D3(BJ)": -9.9, "CCSD(T)": -10.2, "ωB97M-V in C-PCM": -17.0}, "energy_without_thermal_terms_by_ωB97M-V_kJ_per_mol": -37.4, "centre": "Ge2", "centre's_charge": 1.33, "centre's_neighbours": [{"atoms": "Ge2–Si5", "group": "SiH₄, which leaves", "length_ang": 4.115, "bond_order": 0, "charge": 0.57}, {"atoms": "Ge2–O1", "group": "OH", "length_ang": 1.801, "bond_order": 0.75, "charge": -0.88, "hydrogen_bonds_accepted": 0}, {"atoms": "Ge2–O3", "group": "OH", "length_ang": 1.801, "bond_order": 0.76, "charge": -0.88, "hydrogen_bonds_accepted": 0}, {"atoms": "Ge2–Si4", "group": "SiH₃", "length_ang": 2.398, "bond_order": 0.91, "charge": 0.41}, {"atoms": "Ge2–O6", "group": "OH", "length_ang": 1.805, "bond_order": 0.75, "charge": -0.87, "hydrogen_bonds_accepted": 0}]}], "barrier": {"at_25_C_kJ_per_mol": {"ωB97M-V": 180.3, "PBE0-D3(BJ)": 176.7, "r²SCAN-D4": 173.6, "LC-ωPBE-D3(BJ)": 195.0, "CCSD(T)": 195.2, "ωB97M-V in C-PCM": 183.7}, "range_over_the_methods_kJ_per_mol": 21.6, "that_range_as_percent_of_ωB97M-V's_barrier": 12, "by_ωB97M-V_it_runs": "from the separate reactants to saddle 1", "its_parts_by_ωB97M-V_kJ_per_mol": {"energy_in_a_vacuum": 160.0, "the_continuum": -9.1, "zero_point_energy": 4.0, "thermal_enthalpy": -2.8, "minus_T_times_entropy": 28.2}, "the_same_rise_by_the_structures'_B3LYP-D4_kJ_per_mol": 194.9}, "rates": [{"celsius": 25, "barrier_by_ωB97M-V_kJ_per_mol": 180.3, "log10_of_the_rate_per_second_in_pure_water": {"ωB97M-V": -18.8, "PBE0-D3(BJ)": -18.2, "r²SCAN-D4": -17.6, "LC-ωPBE-D3(BJ)": -21.4, "CCSD(T)": -21.4, "ωB97M-V in C-PCM": -19.4}}, {"celsius": 80, "barrier_by_ωB97M-V_kJ_per_mol": 185.4, "log10_of_the_rate_per_second_in_pure_water": {"ωB97M-V": -14.6, "PBE0-D3(BJ)": -14.0, "r²SCAN-D4": -13.6, "LC-ωPBE-D3(BJ)": -16.7, "CCSD(T)": -16.8, "ωB97M-V in C-PCM": -15.1}}, {"celsius": 160, "barrier_by_ωB97M-V_kJ_per_mol": 192.7, "log10_of_the_rate_per_second_in_pure_water": {"ωB97M-V": -10.3, "PBE0-D3(BJ)": -9.8, "r²SCAN-D4": -9.5, "LC-ωPBE-D3(BJ)": -12.1, "CCSD(T)": -12.1, "ωB97M-V in C-PCM": -10.7}}], "net_reaction": {"about": "That bond's reaction with the neutral reagent, between separate molecules in the continuum with no explicit water, each at 1 mol/L but for water, which is pure. Against eight measured equilibria, ωB97M-V's net reactions are 28 kJ/mol (109%) too favourable for the four in which HF replaces a borate's OH, and 6 (47%) off on average for the rest.", "smiles": "O + [OH][Ge]([OH])([SiH3])[SiH3] >> [OH][Ge]([OH])([OH])[SiH3] + [SiH4]", "free_energy_at_25_C_kJ_per_mol": {"ωB97M-V": -41.9, "PBE0-D3(BJ)": -27.2, "r²SCAN-D4": -40.2, "LC-ωPBE-D3(BJ)": -33.3, "CCSD(T)": -37.3, "ωB97M-V in C-PCM": -43.0}, "energy_without_thermal_terms_by_ωB97M-V_kJ_per_mol": -25.1}, "other_saddles_or_held_points": {"about": "These are the structures' own B3LYP-D4 energies, with no thermal terms, above the reactants' complex. None is on the paths above.", "list": [{"between": ["the reactants' complex", "a side reaction's product"], "is_a_saddle": true, "energy_kJ_per_mol": 105.5, "changing_bonds_ang": ["O–Ge 2.02", "O–H 1.04", "Ge–O 2.22", "O–H 1.52"]}, {"between": ["the reactants' complex", "an adduct"], "is_a_saddle": false, "energy_kJ_per_mol": 115.4, "changing_bonds_ang": ["Ge–O 3.46"]}, {"between": ["the reactants' complex", "an intermediate with the bond broken and a new group on the centre"], "is_a_saddle": true, "energy_kJ_per_mol": 201.1, "changing_bonds_ang": ["Ge–Si 3.79", "Ge–O 1.99"]}, {"between": ["the products' complex", "an intermediate with the bond broken and a new group on the centre"], "is_a_saddle": true, "energy_kJ_per_mol": 202.1, "changing_bonds_ang": ["O–H 1.18", "Si–H 1.89"]}]}, "starts_in_the_search": 10296, "series": ["Ge–SiH₃, with OH or SiH₃ on the centre, in which what changes is the number of SiH₃ groups on the centre", "Ge(SiH₃)–SiH₃, with H or OH on the centre, in which what changes is the number of OH groups on the centre", "Ge(SiH₃)–SiH₃, with OH or F on the centre, in which what changes is the number of F groups on the centre", "M(OH)₂ with two M′H₃ groups, one of which leaves, in which what changes is the elements M and M′", "Ge(SiH₃)(OH)₂–SiH₃ with each etchant"], "structures_ang": {"the separate cluster": ["O -0.869 -1.745 0.795", "Ge -0.064 -0.153 0.389", "O 0.074 0.758 1.970", "Si 2.197 -0.765 -0.128", "Si -1.464 1.079 -1.136", "H -1.830 -1.659 0.901", "H -0.764 1.171 2.234", "H 2.761 -1.532 1.010", "H 2.994 0.466 -0.354", "H 2.204 -1.599 -1.355", "H -0.835 2.392 -1.423", "H -1.609 0.303 -2.392", "H -2.795 1.282 -0.510"], "the reactants' complex": ["O -0.188 1.025 2.069", "Ge -0.221 0.539 0.308", "O -0.985 -1.131 0.267", "Si 2.003 0.131 -0.513", "Si -1.724 2.135 -0.675", "O 0.588 -3.381 0.341", "H 0.464 0.520 2.581", "H -1.914 -1.143 0.547", "H 2.662 1.436 -0.764", "H 1.918 -0.643 -1.776", "H 2.764 -0.631 0.507", "H -1.907 1.802 -2.109", "H -1.146 3.494 -0.541", "H -3.027 2.063 0.033", "H 0.724 -3.617 -0.588", "H -0.014 -2.601 0.313"], "saddle 1": ["O 2.424 -0.803 -1.389", "Ge 1.028 -0.289 -0.371", "O 1.582 -1.153 1.092", "Si 0.437 2.024 -0.519", "Si -1.806 -0.241 1.258", "O -0.289 -1.424 -1.343", "H 2.442 -0.359 -2.252", "H 0.968 -1.028 1.834", "H 1.583 2.797 -1.058", "H 0.101 2.444 0.857", "H -0.728 2.073 -1.427", "H -2.593 1.049 1.266", "H -2.899 -1.237 1.588", "H -1.122 -0.152 2.608", "H -1.063 -1.328 -0.704", "H -0.064 -2.371 -1.442"], "the products' complex": ["O -1.182 -1.797 -0.961", "Ge -1.061 -0.001 -0.991", "O -2.242 0.267 -2.324", "Si -1.471 1.151 1.071", "Si 2.434 -0.613 1.094", "O 0.585 0.444 -1.582", "H -0.599 -2.186 -0.289", "H -2.421 1.208 -2.475", "H -0.807 2.473 1.001", "H -2.937 1.297 1.217", "H -0.909 0.328 2.166", "H 3.335 -0.654 -0.083", "H 3.184 -1.050 2.299", "H 1.937 0.767 1.306", "H 0.869 -0.105 -2.333", "H 1.286 -1.529 0.883"]}, "run_times": ["search by a learned potential (OrbMol-v2) plus a model of solvation, 3 runs (11 to 16 atoms): 35 to 982 s each on 16 vCPUs (AMD EPYC).", "convergence of saddles, with the descents to their ends, by B3LYP-D4 in C-PCM water, in PySCF, 6 runs (16 atoms): 54 to 644 s each on 4 vCPUs (AMD EPYC, Intel Xeon).", "relaxation of the lowest candidates by B3LYP-D4 in C-PCM water, in PySCF, 6 runs (3 to 16 atoms): 15 to 267 s each on 4 vCPUs (AMD EPYC, Intel Xeon).", "vibrations by B3LYP-D4 in C-PCM water, in PySCF, 4 runs (13 to 16 atoms): 110 to 224 s each on 16 vCPUs (AMD EPYC, Intel Xeon).", "def2-TZVPD single points in PySCF, in four functionals in SMD water, and in ωB97M-V also in C-PCM and a vacuum, 9 runs (3 to 16 atoms): 18 to 301 s each on 4 vCPUs (AMD EPYC, Intel Xeon).", "search by a learned potential (OrbMol-v2) plus a model of solvation, 2 runs (3 to 5 atoms): 10 to 16 s each on 4 vCPUs (AMD EPYC).", "vibrations by B3LYP-D4 in C-PCM water, in PySCF, 3 runs (3 to 11 atoms): 7 to 236 s each on 4 vCPUs (AMD EPYC)."]}